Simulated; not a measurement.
{"formula": "ErCo(CN)6", "space_group": "P6_3/mmc", "property": "Bader charges", "method": {"name": "r²SCAN, with Bader's analysis of the density", "program": "our DFT code", "known_error": "In our tests on ten compounds of lanthanides with 4f in the core, our DFT code's charge on the lanthanide was 0.03 to 0.08 e higher than VASP's, and no other element's differed by more."}, "notes": ["A Bader charge is not an oxidation state: in a salt it's usually smaller, and in an alloy it also counts how the atoms share the space.", "Our own script averages the atoms' charges, and gives any maximum of the density on a bond between two like atoms of a non-metal or metalloid to those atoms.", "The remaining notes are on the crystal's structure and ground state.", "Er is calculated as trivalent, with its 4f electrons held in the core, so their moment and levels are left out. Its PAW file is pslibrary's, regenerated with an added f projector that was set by agreement with VASP.", "The gap in r²SCAN is usually too narrow, but the 4f levels that are left out, above all Pr's and Tb's, can really lie inside a wide gap, and make the real one narrower still.", "r²SCAN puts the magnetic metals Cr, Fe and Co too low in energy beside many of their compounds, so this crystal's energy above the hull may be too high."], "structure": {"cell": {"a": 7.368, "c": 12.926}, "sites": [["Er", "2c", "1/3", "2/3", 0.25], ["Co", "2a", 0, 0, 0], ["C", "12k", 0.119, 0.238, 0.0838], ["N", "12k", 0.1921, 0.3842, 0.1369]], "relaxed_in": "r²SCAN", "starting_structure": "a measured one from the Crystallography Open Database"}, "values": {"mean_charges_e": {"Er": 2.31, "Co": 1.02, "C": 0.95, "N": -1.5}, "mean_basin_volumes_Å3": {"Er": 14.2, "Co": 7.7, "C": 10.4, "N": 21.4}}, "ground_state": {"method": "r²SCAN", "program": "our DFT code", "energy_above_hull_meV_per_atom": 234, "magnetic_order_without_4f_moments": "none"}, "notes_on_the_results": {"notes": ["The basins leave out 30% of the cell, where the density is under 0.001 electrons per bohr³."]}, "run_times": {"this_property": ["Our DFT code, r²SCAN single point with Bader charges (28 atoms, 75 k-points): 57 s on 4 vCPUs (AMD EPYC)."]}}